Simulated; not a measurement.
{"formula": "Y2Ni4CuAs3", "space_group": "P-4m2", "property": "Bader charges", "method": {"name": "r²SCAN, with Bader's analysis of the density", "program": "our DFT code", "known_error": "In our tests on over 100 crystals, our DFT code's and VASP's mean charges of an element differed by 0.01 e in the median, and by about 0.3 e at most, in perchlorates, where our DFT code's match a calculation with all the electrons."}, "notes": ["Sites are numbered by element in the order of the structure's list, and are given only where an element's atoms differ by 0.05 e or more.", "A Bader charge is not an oxidation state: in a salt it's usually smaller, and in an alloy it also counts how the atoms share the space.", "Our own script averages the atoms' charges, and gives any maximum of the density on a bond between two like atoms of a non-metal or metalloid to those atoms.", "Electrons between the atoms, as in an electride, count as an atom's unless the density has a maximum there."], "structure": {"cell": {"a": 4.02, "c": 9.506}, "sites": [["Y", "2g", 0, 0.5, 0.249], ["Ni", "1a", 0, 0, 0], ["Ni", "1b", 0.5, 0.5, 0], ["Ni", "2g", 0, 0.5, 0.6252], ["Cu", "1c", 0.5, 0.5, 0.5], ["As", "1d", 0, 0, 0.5], ["As", "2g", 0, 0.5, 0.8657]], "relaxed_in": "r²SCAN", "starting_structure": "a calculated one from the Alexandria database"}, "values": {"mean_charges_e": {"Y": 1.76, "Ni": -0.26, "Cu": -0.18, "As": -0.77}, "charges_of_unlike_sites_e": {"Ni1": -0.14, "Ni2": -0.13, "Ni3": -0.38, "As1": -0.66, "As2": -0.82}, "mean_basin_volumes_Å3": {"Y": 14.7, "Ni": 13.3, "Cu": 13.6, "As": 19.1}}, "ground_state": {"method": "r²SCAN", "program": "our DFT code", "energy_above_hull_meV_per_atom": 34, "magnetic_order": "none"}, "run_times": {"this_property": ["Our DFT code, r²SCAN single point with Bader charges (10 atoms, 576 k-points): 76 s on 4 vCPUs (AMD EPYC)."]}}